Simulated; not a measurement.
{"formula": "Ti2(SO4)3", "space_group": "P-1", "property": "band gap", "method": {"name": "HSE06, without phonons or spin–orbit coupling", "program": "dft", "known_error": "In our tests on seven magnetic oxides of Ti or V, HSE06's gap was 0.9 to 2.2 eV wider than the measured one."}, "notes": ["The least direct gap is taken within one spin.", "HSE06's band edges were sought on its k-mesh, at points where the ground state's bands lie at or near their edges, and where its own levels pointed to a narrower gap. So a place that symmetry doesn't fix is usually taken from those bands, and is only rough.", "Excitations within a partly filled d shell can absorb light far below this gap.", "Coordinates of k are in the reciprocal axes of the conventional cell.", "The remaining notes are on the crystal's structure and ground state.", "r²SCAN+U can choose the wrong magnetic order, or give one to a crystal that really has none.", "A U can give moments to a compound with one d electron that really has none, as it does the metal SrVO₃, and VO₂, whose ions really pair.", "With a U, an order of the d orbitals can distort a crystal far more than it really does."], "caution": "The crystal's structure or ground state is in some doubt; see the notes after the results.", "values": {"band_gap_eV": 2.89, "gap_type": "indirect, but nearly direct", "valence_top_at": "near k = (0.27, 0.57, 0.34)", "conduction_bottom_at": "near k = (0.02, −0.22, 0.16)", "least_direct_gap_eV": 2.91, "least_direct_gap_at": "near k = (0.14, 0.41, 0.14)", "sizes_of_the_largest_moments_within_atomic_spheres_μB": {"Ti": 0.73}}, "structure": {"cell": {"a": 8.4, "b": 8.406, "c": 8.924, "alpha": 62.94, "beta": 62.1, "gamma": 60.76}, "sites": [["Ti", "2i", 0.1438, 0.1425, 0.068], ["Ti", "2i", 0.3526, 0.3543, 0.4474], ["S", "2i", 0.0325, 0.4677, 0.2471], ["S", "2i", 0.2524, 0.9631, 0.7497], ["S", "2i", 0.4512, 0.7551, 0.2557], ["O", "2i", 0.02, 0.62, 0.0794], ["O", "2i", 0.1136, 0.2809, 0.2156], ["O", "2i", 0.1171, 0.893, 0.762], ["O", "2i", 0.1598, 0.4769, 0.3101], ["O", "2i", 0.1601, 0.5143, 0.6202], ["O", "2i", 0.2042, 0.9848, 0.9234], ["O", "2i", 0.2339, 0.1514, 0.6142], ["O", "2i", 0.2622, 0.8891, 0.2363], ["O", "2i", 0.3949, 0.2007, 0.907], ["O", "2i", 0.4511, 0.83, 0.7054], ["O", "2i", 0.465, 0.7685, 0.4083], ["O", "2i", 0.4657, 0.5593, 0.2892]], "relaxed_in": "r²SCAN+U (U = 1.4 eV on Ti)", "starting_structure": "a calculated one from the Materials Project"}, "ground_state": {"method": "r²SCAN+U", "program": "dft", "energy_above_hull_meV_per_atom": 9, "band_gap_eV": 1.7, "magnetic_order": "ferromagnetic", "kind_of_order_is_decided_in_this_method": false}, "notes_on_the_results": {"notes": ["Both edges belong to the majority spin.", "The remaining notes are on the crystal's structure and ground state.", "The crystal's relaxation began in space group R-3 with 34 atoms in the primitive cell, and didn't keep that symmetry.", "The magnetic order is undecided, since the lowest states are too close to rank with confidence.", "The gap depends on the order: in r²SCAN+U and on the same k-points, another state, with opposed spins and no net moment, has a gap that is 0.07 eV wider."]}, "run_times": {"this_property": ["HSE06 single point with band energies (34 atoms, 3×3×3 k-mesh, bands at 5 k-points, spin-polarised): 90 s on 32 vCPUs (AMD EPYC)."]}}